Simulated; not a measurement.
{"formula": "Fe2NiGa", "space_group": "I4/mmm", "property": "Bader charges", "method": {"name": "r²SCAN, with Bader's analysis of the density", "program": "our DFT code", "known_error": "In our tests on over 100 crystals, our DFT code's and VASP's mean charges of an element differed by 0.01 e in the median, and by about 0.3 e at most, in perchlorates, where our DFT code's match a calculation with all the electrons."}, "notes": ["A Bader charge is not an oxidation state: in a salt it's usually smaller, and in an alloy it also counts how the atoms share the space.", "Our own script averages the atoms' charges, and gives any maximum of the density on a bond between two like atoms of a non-metal or metalloid to those atoms.", "Electrons between the atoms, as in an electride, count as an atom's unless the density has a maximum there.", "The remaining notes are on the crystal's structure and ground state.", "r²SCAN puts the magnetic metals Cr, Fe and Co too low in energy beside many of their compounds, so one that has been made can seem unstable, most of all where that element is among its competing phases.", "r²SCAN can give a metal moments that are too large, or that the real one lacks, and can choose the wrong order."], "caution": "The crystal's structure or ground state is in some doubt; see the notes after the results.", "structure": {"cell": {"a": 3.521, "c": 7.674}, "sites": [["Fe", "4d", 0, 0.5, 0.25], ["Ni", "2a", 0, 0, 0], ["Ga", "2b", 0, 0, 0.5]], "relaxed_in": "r²SCAN", "starting_structure": "a calculated one from the Alexandria database"}, "values": {"mean_charges_e": {"Fe": 0.18, "Ni": -0.43, "Ga": 0.07}, "mean_basin_volumes_Å3": {"Fe": 11.4, "Ni": 12.3, "Ga": 12.5}}, "ground_state": {"method": "r²SCAN", "program": "our DFT code", "energy_above_hull_meV_per_atom": 66, "magnetic_order": "ferromagnetic"}, "notes_on_the_results": {"notes": ["The remaining notes are on the crystal's structure and ground state.", "Another structure of this formula, one from OQMD in space group F-43m, lies 38 meV per atom below the crystal."]}, "run_times": {"this_property": ["Our DFT code, r²SCAN single point with Bader charges (4 atoms, 4,800 k-points, spin-polarised): 2.3 min on 4 vCPUs (Intel Xeon)."]}}